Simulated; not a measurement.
{"formula": "Nb2Ru2Zn", "space_group": "Cmcm", "property": "optical response and colour of a metal", "method": {"name": "r²SCAN", "program": "dft", "known_error": "In our tests on 21 metals, its reflectance near 633 nm missed the measured one by 4 percentage points in the median, but by 19 to 28 in copper, TiN and AuAl₂, and in an earlier test by 38 in VN."}, "notes": ["The spectrum is that of independent particles, without local fields or spin–orbit coupling. The free electrons' damping isn't calculated, but taken as 0.1 eV. The transitions between bands are smeared by 0.1 eV, and their lifetimes, which would smooth peaks and dips, are left out.", "A reflectance is a flat surface's at normal incidence, and the colour is that of its mirror reflection in daylight. They and ε are means over polarisations. The film is free-standing and has that mean ε, and the sunlight is AM1.5G. The sphere is far smaller than the wavelength, and a value for a range is a mean over photon energy. The dip is the lowest clear local minimum from 390 to 750 nm, and its place is only rough.", "The lowest plasmon is taken as the first energy at which ε₁ rises through zero with an ε₂ under 2, or under 5 if that zero is sharp. The strongest peak of energy loss can lie far higher. Over 8 eV ε₁ often grazes zero, so the plasmon can be many eV wide, and another zero could have counted. Its energy hasn't been tested against measurement."], "values": {"unscreened_plasma_energy_of_free_electrons_eV": 3.48, "least_unscreened_plasma_energy_over_polarisations_eV": 2.59, "polarisation_of_plasmon_and_onset": "along a", "lowest_plasmon_eV": 15.65, "interband_onset_eV": null, "reflectance_percent": {"450 nm": 62, "550 nm": 58, "633 nm": 57, "650 nm": 56}, "permittivity_at_633_nm": {"ε1": 16, "ε2": 33}, "dip_in_reflectance": {"wavelength_nm": 700, "reflectance_percent": 55}, "interband_ε2": {"0.5 eV": 53, "0.75 eV": 49, "1 eV": 35, "1.25 eV": 33, "1.5 eV": 31, "2 eV": 33, "3 eV": 28, "5 eV": 12}, "colour_CIELAB": {"L*": 81, "a*": 0, "b*": -3, "C*": 3}, "sunlight_absorbed_by_an_opaque_piece_percent": 41, "daylight_through_a_10_nm_film_percent": 12, "width_of_hyperbolic_range_eV": 0.0, "absorption_of_a_small_sphere_in_water_um2_per_um3": {"400 to 700 nm": 7.3, "700 to 1350 nm": 3.4}, "mean_interband_ε2_from_800_to_2500_nm": 39}, "structure": {"cell": {"a": 3.199, "b": 21.944, "c": 4.353}, "sites": [["Nb", "4c", 0, 0.0545, 0.25], ["Nb", "4c", 0, 0.2445, 0.25], ["Ru", "4c", 0, 0.4539, 0.25], ["Ru", "4c", 0, 0.6474, 0.25], ["Zn", "4c", 0, 0.8523, 0.25]], "relaxed_in": "r²SCAN", "starting_structure": "a calculated one from the Alexandria database"}, "ground_state": {"method": "r²SCAN", "program": "dft", "energy_above_hull_meV_per_atom": 83, "magnetic_order": "none"}, "notes_on_the_results": {"notes": ["The free electrons' plasma energy is 3.48 eV (4.4 along a, 2.6 along b and 3.2 along c). The plasmon is given for light polarised along a, where the crystal conducts best. That polarisation's ε₁ first rises through zero at 0.59 eV, but with an ε₂ of 63 that is too damped to count as a plasmon. The lowest zero that is sharp, or has little loss, is the plasmon at 15.65 eV.", "Up to 8 eV, the mean ε₂ of the transitions between bands has a local peak of 37 at 2.6 eV. For light polarised along a, the ε₂ of the transitions between bands is already over 1 at 0.3 eV, the lowest energy that is looked at, so no onset is given. A clear window, in which it stays under 1 just above the plasmon, is looked for only where the plasmon lies under 5 eV.", "At 633 nm, depending on the polarisation, it reflects 55% along a, 58% along b and 58% along c, a contrast of 3 points.", "The absorption of a small sphere of it in water has no strong, clear peak between 0.5 and 5 eV, but rises to 42 μm² per μm³ by 5 eV. The sphere's plasmon needs ε₁ near −3.5 and a small ε₂.", "From 2.67 eV to 3.38 eV, ε₁ is negative for one polarisation and positive for another, and that is the widest of several such stretches. But to count as hyperbolic it has to be larger in size than ε₂ in both, and no such range is 0.05 eV wide. Within that stretch it comes nearest at 2.72 eV, where ε is −1.6 + 33i along a, 2.3 + 30i along b and −3.2 + 41i along c."]}, "run_times": {"this_property": ["r²SCAN single point with independent-particle optics (10 atoms, 450 k-points, 225-point k-mesh for the optics, 158 bands, k·p interpolation between the k-points): 2.4 min on 4 vCPUs (AMD EPYC)."]}}